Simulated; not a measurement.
{"formula": "CaBi2Ta2O9", "space_group": "C2/m", "property": "relaxed structure and formation energy", "method": {"name": "r²SCAN", "program": "dft", "known_error": "On oxides and halides in our tests, it missed measured formation enthalpies by 0.07 eV per atom and volumes by 1% on average. Its competing phases and elements may have used any of our builds. Put on one zero, their energies agreed within 0.13 meV per atom in nine of ten, but about one magnetic run in fifty ended in another state."}, "notes": ["The values with spin–orbit coupling rest on a further run, with no atom moved. All the others leave it out. In our tests on four compounds of Pb, formation energies lay 0.12 eV per atom below measured enthalpies on average without the coupling, and 0.03 below with it.", "The hull is built from a list of measured and predicted phases of these elements, in the same method. Most of those were relaxed by a learned potential and then loosely by DFT, which in a few left the potential's cell as it was.", "In our tests the cohesive energies of 22 transition metals missed by 0.4 eV per atom on average, and a compound carries its elements' errors in proportion.", "Without spin–orbit coupling, which lowers free atoms of Tl, Pb, Bi and Po, the cohesive energy is too high.", "A label such as O1 counts that element's sites, in the structure's order.", "The formation energy is relative to fcc Ca, rhombohedral Bi, bcc Ta and O₂ molecules."], "values": {"formation_energy_eV_per_atom": -2.563, "energy_above_hull_meV_per_atom": 44, "cohesive_energy_eV_per_atom": 6.0, "band_gap_eV": 2.73, "gap_is_direct": false, "least_direct_gap_eV": 3.26, "density_g_per_cm3": 8.34, "volume_Å3_per_atom": 13.71, "magnetic_order": "none", "formation_energy_with_spin_orbit_eV_per_atom": -2.496, "band_gap_with_spin_orbit_eV": 2.7, "least_direct_gap_with_spin_orbit_eV": 3.22, "dimensions_of_bonding": 3, "is_polar": false, "nearest_neighbours_Å": {"Ta–O": 1.89, "Bi–O": 2.2, "Ca–O": 2.66}, "neighbours": {"Ca": "12 O (4 at 2.66, 4 at 2.68 and 4 at 2.76 Å) [CaO₁₂ cuboctahedron]", "Bi": "7 O (5 at 2.20 to 2.47 and 2 at 3.04 Å) [4 more O at 3.58 to 3.62 Å]", "Ta": "6 O at 1.89 to 2.06 Å [TaO₆ octahedron, angles 82 to 99°]", "O1": "2 Ta at 2.06 Å (180° apart) and 4 Ca at 2.76 Å", "O2": "4 Bi (2 at 2.20 and 2 at 2.47 Å, the nearest two 104° apart)", "O3": "1 Ta at 1.89 Å and 3 Bi (1 at 2.37 and 2 at 3.04 Å)", "O4": "2 Ta at 1.94 and 1.99 Å (166° apart) and 2 Ca at 2.66 and 2.68 Å"}, "shortest_distances_of_other_pairs_Å": {"Ca–Ta": 3.41, "Bi–Bi": 3.45, "Bi–Ta": 3.71, "Ca–Ca": 3.9, "Ta–Ta": 3.9}, "lowest_mixture_of_other_formulas": [{"formula": "Bi4Ta2O11", "space_group": "P-1", "share_of_atoms": 0.607, "formation_energy_eV_per_atom": -2.099, "structure_is_from": "the Materials Project"}, {"formula": "Ca2Ta2O7", "space_group": "P2_1", "share_of_atoms": 0.393, "formation_energy_eV_per_atom": -3.328, "structure_is_by_analogy": true}], "energy_above_that_mixture_meV_per_atom": 18}, "measured": ["Measured on CaTa2Bi2O9 (Cmc21): volume 13.21 Å³/atom (diffraction)."], "structure": {"cell": {"a": 5.521, "b": 5.521, "c": 12.757, "beta": 99.05}, "sites": [["Ca", "2a", 0, 0, 0], ["Bi", "4i", 0.2511, 0, 0.3995], ["Ta", "4i", 0.4333, 0, 0.8366], ["O", "2b", 0, 0.5, 0], ["O", "4h", 0, 0.2537, 0.5], ["O", "4i", 0.3988, 0, 0.6865], ["O", "8j", 0.1982, 0.2518, 0.8555]], "relaxed_in": "r²SCAN", "before_relaxation": {"source": "a calculated one from the Materials Project", "space_group": "P-1", "cell": {"a": 3.938, "b": 3.955, "c": 13.055, "alpha": 94.29, "beta": 96.4, "gamma": 90.02}, "sites": [["Ca", "1a", 0, 0, 0], ["Bi", "2i", 0.2439, 0.2636, 0.401], ["Ta", "2i", 0.4384, 0.4511, 0.8398], ["O", "1e", 0.5, 0.5, 0], ["O", "2i", 0.0503, 0.5379, 0.1425], ["O", "2i", 0.2555, 0.7472, 0.4977], ["O", "2i", 0.3926, 0.4326, 0.6918], ["O", "2i", 0.4565, 0.9617, 0.8582]]}}, "notes_on_the_results": {"notes": ["DFT reaches this structure both by itself and after a learned potential has taken the relaxation's first steps. No distortion of lower symmetry was looked for, except any that an order of spins or orbitals brings, so the crystal may be unstable against one.", "The crystal's relaxation began in space group P-1 with 14 atoms in the primitive cell, and ended within 0.03 Å of the higher symmetry of space group C2/m.", "Through its 12 O, Ca shares faces with 4 Ca and 8 Ta, and corners with 4 Ca. Through its 7 O, Bi shares edges with 8 Bi, and corners with 2 Bi and 3 Ta. Through its 6 O, Ta shares faces with 4 Ca, and corners with 3 Bi and 5 Ta (Ta–O–Ta 166 to 180°).", "The crystal lies 44 meV per atom above another structure of this formula, a measured one (COD 1526607) in space group Cmc2_1. That structure has a formation energy of −2.607 eV per atom and 13.4 Å³ per atom, and is listed with 28 atoms in its primitive cell. On its own mesh of k-points, that structure's gap is 3.4 eV in r²SCAN.", "No moments survive from a start with parallel spins.", "The band gap is indirect, from the zone-boundary point k = (0.5, 0.5, 0) to the zone-boundary point k = (0, 0, 0.5). The least direct gap lies at Γ. Here k is in the reciprocal axes of the conventional cell.", "Without spin–orbit coupling, a wide gap in r²SCAN of an oxide of Bi is typically within about 10% of the measured edge of absorption."]}, "run_times": {"relaxation_and_ground_state": ["The learned potential PET-MAD, first guess at the structure, which DFT may not use (14 atoms): 16 s on 4 vCPUs (AMD EPYC).", "r²SCAN single point (14 atoms, 60 k-points, spin-polarised): 9 s on 16 vCPUs (AMD EPYC).", "r²SCAN single point, 2 runs (14 atoms): 9 s (32 k-points) and 15 s (48 k-points, spin-polarised) on 4 vCPUs (AMD EPYC).", "r²SCAN relaxation, 3 runs (14 atoms): from 10 s (240 k-points, 2 steps) to 11 s (32 k-points, 8 steps) on 16 vCPUs (AMD EPYC), summing to 32 s.", "r²SCAN single point with band energies, 2 runs (14 atoms, 50 k-points): 5 s (bands at 73 k-points) and 11 s (bands at 212 k-points) on 16 vCPUs (AMD EPYC).", "r²SCAN+SOC single point with band energies (14 atoms, 32 k-points, bands at 11 k-points): 12 s on 16 vCPUs (AMD EPYC).", "Together these used 21 vCPU-minutes."]}}